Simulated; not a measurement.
{"formula": "Mg2Ru2Ga", "space_group": "P4/mbm", "property": "optical response and colour of a metal", "method": {"name": "r²SCAN", "program": "dft", "known_error": "In our tests on 21 metals, its reflectance near 633 nm missed the measured one by 4 percentage points in the median, but by 19 to 28 in copper, TiN and AuAl₂, and in an earlier test by 38 in VN."}, "notes": ["The spectrum is that of independent particles, without local fields or spin–orbit coupling. The free electrons' damping isn't calculated, but taken as 0.1 eV. The transitions between bands are smeared by 0.1 eV, and their lifetimes, which would smooth peaks and dips, are left out.", "A reflectance is a flat surface's at normal incidence, and the colour is that of its mirror reflection in daylight. They and ε are means over polarisations. The film is free-standing and has that mean ε, and the sunlight is AM1.5G. The sphere is far smaller than the wavelength, and a value for a range is a mean over photon energy.", "These are the figures of the magnetic order that is given, and can change much with that order. The plasma energy and colour can be far off if the moments are false.", "The lowest plasmon is taken as the first energy at which ε₁ rises through zero with an ε₂ under 2, or under 5 if that zero is sharp. The strongest peak of energy loss can lie far higher. Over 8 eV ε₁ often grazes zero, so the plasmon can be many eV wide, and another zero could have counted. Its energy hasn't been tested against measurement.", "The remaining notes are on the crystal's structure and ground state.", "r²SCAN can give a metal moments that are too large, or that the real one lacks, and can choose the wrong order."], "caution": "The crystal's structure or ground state is in some doubt; see the notes after the results.", "values": {"unscreened_plasma_energy_of_free_electrons_eV": 3.28, "least_unscreened_plasma_energy_over_polarisations_eV": 2.82, "polarisation_of_plasmon_and_onset": "along c", "lowest_plasmon_eV": 14.47, "interband_onset_eV": null, "reflectance_percent": {"450 nm": 44, "550 nm": 57, "633 nm": 61, "650 nm": 62}, "permittivity_at_633_nm": {"ε1": -0.61, "ε2": 20}, "interband_ε2": {"0.5 eV": 34, "0.75 eV": 24, "1 eV": 17, "1.25 eV": 18, "1.5 eV": 22, "2 eV": 19, "3 eV": 11, "5 eV": 9.3}, "plasmonic_quality_−ε1/ε2_at_633_nm": 0.03, "colour_CIELAB": {"L*": 80, "a*": -1, "b*": 12, "C*": 12}, "sunlight_absorbed_by_an_opaque_piece_percent": 45, "daylight_through_a_10_nm_film_percent": 27, "width_of_hyperbolic_range_eV": 0.0, "absorption_of_a_small_sphere_in_water_um2_per_um3": {"400 to 700 nm": 21, "700 to 1350 nm": 3.8}, "mean_interband_ε2_from_800_to_2500_nm": 21}, "structure": {"cell": {"a": 6.314, "c": 4.217}, "sites": [["Mg", "4g", 0.1661, 0.6661, 0], ["Ru", "4h", 0.3646, 0.8646, 0.5], ["Ga", "2b", 0, 0, 0.5]], "relaxed_in": "r²SCAN", "starting_structure": "a calculated one from the Alexandria database"}, "ground_state": {"method": "r²SCAN", "program": "dft", "energy_above_hull_meV_per_atom": 68, "magnetic_order": "ferromagnetic"}, "notes_on_the_results": {"notes": ["The free electrons' plasma energy is 3.28 eV (2.8 across c and 4.0 along c). The plasmon is given for light polarised along c, where the crystal conducts best. That polarisation's ε₁ first rises through zero at 2.83 eV, but with an ε₂ of 4.9 that is too damped to count as a plasmon. With such a loss a zero counts only if its width is under a fifth of its energy, and this one's width is 2.38 eV. The lowest zero that is sharp, or has little loss, is the plasmon at 14.47 eV.", "Up to 8 eV, the mean ε₂ of the transitions between bands has a local peak of 25 at 1.7 eV. For light polarised along c, the ε₂ of the transitions between bands is already over 1 at 0.3 eV, the lowest energy that is looked at, so no onset is given. A clear window, in which it stays under 1 just above the plasmon, is looked for only where the plasmon lies under 5 eV.", "At 633 nm, by axis, ε is 5.6 + 26i across c and −13 + 9.4i along c. Depending on the polarisation, it reflects 55% across c and 75% along c, a contrast of 20 points.", "The absorption of a small sphere of it in water has no strong, clear peak between 0.5 and 5 eV, but rises to 51 μm² per μm³ by 5 eV. The sphere's plasmon needs ε₁ near −3.5 and a small ε₂.", "From 3.91 eV to 7.89 eV, ε₁ is negative for one polarisation and positive for another, and that is the widest of several such stretches. But to count as hyperbolic it has to be larger in size than ε₂ in both, and no such range is 0.05 eV wide. Within that stretch it comes nearest at 7.08 eV, where ε is −2.2 + 3.6i across c and 1.8 + 4.1i along c.", "The remaining notes are on the crystal's structure and ground state.", "The ground state leaves out spin–orbit coupling, which is strong on Ru, and can change or remove the moments, and with them the order and any gap."]}, "run_times": {"this_property": ["r²SCAN single point with independent-particle optics (10 atoms, 512 k-points, 139 bands, k·p interpolation between the k-points, spin-polarised): 3.2 min on 4 vCPUs (AMD EPYC)."]}}